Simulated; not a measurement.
{"formula": "La4Ru2Ag", "space_group": "Cc", "property": "orbital make-up of the electronic states", "method": {"name": "r²SCAN, with Löwdin's projections of the states", "program": "our DFT code", "known_error": "In our tests on 61 crystals, our DFT code and VASP agreed within 0.05 eV on a centre and 1 point on a share nine times in ten, but another choice of orbitals often changes a share by 10 to 60% of itself, and typically moves a centre by 0.1 eV, or by 0.3 for an early metal's d and 0.7 for a metal's p."}, "notes": ["Our DFT code projects the states on free atoms' orbitals, made orthogonal by Löwdin's method, and our own script averages over energy, so counts and shares are approximate.", "A shell's centre is the mean energy of the middle 80% of its filled states, over all its element's atoms, and its marks are the means around their 10% and 90% points. Its count includes its share of the bonds, so a formally empty shell has one too.", "Energies are from the Fermi level, and states are counted down to −12 eV, or −17 for La 5d. A shell may have gaps between its marks, so its centre is a mean and needn't be a level. Weight in a distant band can pull a mark far out, and the centre too.", "Densities of states are of both spins, and are converged to about 5%, except beside narrow peaks and in dips. Those at the Fermi level are averaged over about 0.1 eV, so beside a steep edge they take in its tail.", "The rest of the states lies in shells that aren't named, such as most elements' outer s, or in no orbital, as between the atoms. Most metals' empty p shells aren't projected on, so their neighbours' counts and shares take in part of that weight.", "The d shell of La is wide enough to take in part of the neighbours' states, so its weight in the filled states and at the Fermi level can be too high.", "The f shell of La is empty in the free atom, so its count is mixed in from other states, and its weight in the filled states and at the Fermi level depends much on the projection."], "values": {"filled_shells": {"La 5d": {"electrons_per_atom": 2.2, "centre_eV": -1.87, "lower_mark_eV": -3.4, "upper_mark_eV": -0.4}, "La 4f": {"electrons_per_atom": 0.2, "centre_eV": -1.73, "lower_mark_eV": -2.9, "upper_mark_eV": -0.6}, "Ru 4d": {"electrons_per_atom": 7.4, "centre_eV": -2.0, "lower_mark_eV": -2.8, "upper_mark_eV": -1.2}, "Ag 4d": {"electrons_per_atom": 9.7, "centre_eV": -5.2, "lower_mark_eV": -5.4, "upper_mark_eV": -5.0}}, "states_at_the_fermi_level_per_eV_per_atom": 0.6, "mean_states_per_eV_per_atom_in_ranges_from_the_fermi_level": {"−1.5 to 0 eV": 0.79, "−0.3 to 0 eV": 0.48, "0 to 0.3 eV": 0.76, "0 to 1.5 eV": 0.94}, "shares_at_the_fermi_level_percent": {"La 5d": 62, "Ru 4d": 12, "La 4f": 6, "Ag 4d": 1, "the rest": 20}, "states_at_the_fermi_level_per_eV_per_atom_of_its_element": {"La 5d": 0.64, "La 4f": 0.058, "Ru 4d": 0.26, "Ag 4d": 0.029}}, "structure": {"cell": {"a": 9.084, "b": 14.886, "c": 7.163, "beta": 127.26}, "sites": [["La", "4a", 0, 0.0302, 0], ["La", "4a", -0.0107, 0.4304, 0.3383], ["La", "4a", 0.0932, 0.2136, 0.6418], ["La", "4a", 0.2712, 0.2376, 0.2961], ["Ru", "4a", 0.3044, 0.099, -0.0162], ["Ru", "4a", 0.406, 0.3342, 0.668], ["Ag", "4a", 0.1757, 0.3869, 0.9238]], "relaxed_in": "r²SCAN", "starting_structure": "a calculated one from the Alexandria database"}, "ground_state": {"method": "r²SCAN", "program": "our DFT code", "energy_above_hull_meV_per_atom": 33, "magnetic_order": "none"}, "notes_on_the_results": {"notes": ["Within 1.5 eV of the Fermi level the density of states, per eV and atom and averaged over about 0.1 eV, is highest (1.67) at the lower end of that range. Within 1.5 eV of the Fermi level it is lowest (0.43) at −0.40 eV."]}, "run_times": {"this_property": ["Our DFT code, r²SCAN single point with density of states (14 atoms, 6×6×6 k-mesh, 11×11×11 k-mesh for the density of states): 3.9 min on 16 vCPUs (AMD EPYC)."]}}